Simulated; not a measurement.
{"formula": "BaPu2Se4", "space_group": "Cmcm", "property": "effective masses", "method": {"name": "r²SCAN+rVV10 without spin–orbit coupling or phonons, as the bare bands' conductivity masses, averaged over each edge's carriers at 300 K", "program": "The DFT code and BoltzTraP2 26.3.1", "known_error": "We have no test on magnets or on bands as narrow as its holes', whose masses depend strongly on the functional, and whose real carriers often hop as small polarons."}, "notes": ["A carrier's mass is the harmonic mean over directions.", "The distance to the next band is the least at one k-point, among the states within 0.1 eV of the edge.", "The masses are averaged over magnetic domains.", "A density-of-states mass is that of one band with both spins which would hold as many carriers.", "The moments are held in their order, which a real crystal may have lost at 300 K. Another order, even of nearly the same energy, can halve or double a heavy mass.", "Values are capped at 50 mₑ. A heavier mass is only rough, and the interpolation's noise can make it far too light.", "In reality an actinide's 5f bands are much changed by spin–orbit coupling and by correlation, which are left out, so the figures for any edge that is made of them are only a rough guide.", "Coordinates of k are in the reciprocal axes of the conventional cell.", "The remaining notes are on the crystal's structure and ground state.", "A partly filled 5f shell has several states in r²SCAN, and a calculation can end in one that is up to 0.1 eV per atom above the lowest, with another gap and another ranking of the magnetic orders.", "r²SCAN puts the filled 5f levels of plutonium too high and the empty ones too low, so the real gap may be much wider than r²SCAN's.", "The ground state's two gaps alone don't show whether spin–orbit coupling has inverted the bands.", "With spin–orbit coupling a gap in r²SCAN+rVV10 is usually too narrow, unless the bands are inverted, so it needn't be nearer the real one than the gap without.", "r²SCAN+rVV10 can choose the wrong magnetic order, or give one to a crystal that really has none."], "caution": "Some of these results are doubtful; see the notes after them.", "structure": {"cell": {"a": 4.286, "b": 13.977, "c": 14.19}, "sites": [["Ba", "4c", 0, 0.1116, 0.25], ["Pu", "8f", 0, 0.3665, 0.0658], ["Se", "4a", 0, 0, 0], ["Se", "4c", 0, 0.4432, 0.25], ["Se", "8f", 0, 0.2669, 0.6142]], "relaxed_in": "r²SCAN+rVV10", "starting_structure": "a calculated one from the Alexandria database"}, "values": {"electron_mass_mₑ": 1.2, "electron_masses_by_direction_mₑ": {"along a": 0.72, "along b": 0.93, "along c": 13}, "electron_density_of_states_mass_mₑ": 0.73, "effective_density_of_conduction_states_at_300_K_per_cm3": 1.6e+19, "conduction_bottom_at": "zone-boundary point k = (0, 1, 0)", "distance_to_the_next_conduction_band_of_its_spin_eV": 0.1, "distance_to_the_conduction_bottom_of_the_other_spin_eV": 0.2, "hole_mass_mₑ": 18, "hole_masses_by_direction_mₑ": {"along b": 11, "along a": 15, "along c": "over 50"}, "hole_density_of_states_mass_mₑ": 6.4, "effective_density_of_valence_states_at_300_K_per_cm3": 4.1e+20, "valence_top_at": "zone-boundary point k = (0, 1, 0.5)", "distance_to_the_next_valence_band_of_its_spin_eV": 0.0, "distance_to_the_valence_top_of_the_other_spin_eV": 0.04}, "ground_state": {"method": "r²SCAN+rVV10", "program": "dft", "energy_above_hull_meV_per_atom": 21, "magnetic_order": "ferrimagnetic"}, "notes_on_the_results": {"notes": ["Spin–orbit coupling, which is left out, takes much of r²SCAN+rVV10's gap, so the real masses may be far from these, and even several times lighter.", "Holes, whose edge lies at the zone-boundary point k = (0, 1, 0.5): 10.6 mₑ along b, 14.9 along a and 310 along c, with a harmonic mean of 18.2. Their density-of-states mass, that of one band with both spins which would hold as many carriers as all their valleys do, is 6.41 mₑ. At the edge's own wavevector, the next band of its spin lies 0.05 eV lower. Among the states within 0.1 eV of the edge, that vertical distance falls to zero. The other spin's edge lies about 0.04 eV lower.", "HSE06 puts the valence top at Γ, so the holes' masses may differ from these.", "The gap of these bands, 0.62 eV, is well under HSE06's, 1.41, so their edges may be other states than the real ones, or have other shapes.", "The remaining notes are on the crystal's structure and ground state.", "The crystal lies 21 meV per atom above another structure of this formula, one built by analogy with a form of BaLu₂Se₄, in space group Pnma.", "The ground state's moments on plutonium are the spins alone, without the orbital moments that spin–orbit coupling brings. The real moments on plutonium, and their order, may be quite different, or they may vanish.", "Relaxing the crystal in its magnetic order failed or led to another order, so its structure is not its own minimum.", "A distortion to a lower symmetry strains the crystal by up to 0.5% and shifts atoms by up to 0.04 Å, which is averaged out in the structure that is given."]}, "run_times": {"this_property": ["r²SCAN+rVV10 single point with band energies, 6 runs (14 atoms, 96 k-points, spin-polarised): from 36 min (bands at 62 k-points) to 57 min (bands at 320 k-points) on 16 vCPUs (Intel Xeon), summing to 4.2 h.", "BoltzTraP2, band interpolation and Boltzmann transport (14 atoms, 21 bands, 547 irreducible k-points): 30 s on 4 vCPUs (AMD EPYC).", "Together these used 67 vCPU-hours."]}}